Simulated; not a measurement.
{"formula": "Sc9HfIn2", "space_group": "P4/mmm", "property": "Bader charges", "method": {"name": "r²SCAN, with Bader's analysis of the density", "program": "our DFT code", "known_error": "In our tests on over 100 crystals, our DFT code's and VASP's mean charges of an element differed by 0.01 e in the median, and by about 0.3 e at most, in perchlorates, where our DFT code's match a calculation with all the electrons."}, "notes": ["Sites are numbered by element in the order of the structure's list, and are given only where an element's atoms differ by 0.05 e or more.", "A Bader charge is not an oxidation state: in a salt it's usually smaller, and in an alloy it also counts how the atoms share the space.", "Our own script averages the atoms' charges, and gives any maximum of the density on a bond between two like atoms of a non-metal or metalloid to those atoms.", "Electrons between the atoms, as in an electride, count as an atom's unless the density has a maximum there.", "The values leave out spin–orbit coupling.", "The remaining notes are on the crystal's structure and ground state.", "r²SCAN can give a metal moments that are too large, or that the real one lacks, and can choose the wrong order."], "values": {"mean_charges_e": {"Sc": 0.86, "Hf": -2.73, "In": -2.36}, "charges_of_unlike_sites_e": {"Sc1": 1.03, "Sc2": 0.91, "Sc3": 0.54, "Sc4": 0.95}, "mean_basin_volumes_Å3": {"Sc": 17.0, "Hf": 45.4, "In": 40.5}, "electrons_outside_the_atoms_per_formula_unit": 0.28}, "structure": {"cell": {"a": 4.545, "c": 13.637}, "sites": [["Sc", "1a", 0, 0, 0], ["Sc", "2e", 0, 0.5, 0.5], ["Sc", "2g", 0, 0, 0.3381], ["Sc", "4i", 0, 0.5, 0.1666], ["Hf", "1c", 0.5, 0.5, 0], ["In", "2h", 0.5, 0.5, 0.3347]], "relaxed_in": "r²SCAN", "starting_structure": "a calculated one from the Alexandria database"}, "ground_state": {"method": "r²SCAN", "program": "our DFT code", "energy_above_hull_meV_per_atom": 52, "magnetic_order": "ferromagnetic"}, "notes_on_the_results": {"notes": ["The density has maxima away from the nuclei, whose 0.28 electrons per formula unit belong to no atom."]}, "run_times": {"this_property": ["Our DFT code, r²SCAN single point with Bader charges (12 atoms, 324 k-points, spin-polarised): 38 s on 16 vCPUs (AMD EPYC)."]}}